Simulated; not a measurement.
{"material": "amorphous La oxynitride with 13% N", "nominal_atomic_percent": {"La": 41.52, "N": 7.6, "O": 50.88}, "how_its_cells_were_made": "The learned potential PET-MAD-S 1.6 cooled 6 melts of about 100 atoms (starting temperature 3800 to 4100 K) at 83 to 250 K/ps, with its pressure corrected to DFT's, to 45% of their starting temperature, and then to 300 K in a few ps. VASP, in r²SCAN+rVV10 without spin, then relaxed each glass's atoms and volume at 0 K. Springs kept the hot anions from pairing. So fast a quench leaves more disorder than a real glass has, and the composition may really crystallise or unmix.", "cell": "Number 4 of 6. One cell's values scatter about the glass's.", "atoms_in_the_cell": {"La": 42, "N": 8, "O": 51}, "structure": {"method": "A learned potential's quench, last relaxed in r²SCAN+rVV10 by our DFT code.", "cubic_cell_side_angstrom": 12.242, "positions_angstrom": {"La": [[11.15, 7.58, 8.58], [8.29, 1.71, 5.58], [8.99, 1.83, 2.02], [6.8, 4.91, 5.08], [5.24, 3.75, 8.14], [11.84, 0.78, 4.58], [2.83, 3.76, 11.67], [1.59, 6.79, 5.79], [9.23, 7.48, 5.4], [9.23, 7.58, 1.21], [2.91, 1.06, 8.97], [5.68, 7.98, 11.79], [4.86, 11.93, 5.81], [5.42, 2.17, 3.03], [8.43, 10.53, 3.57], [0.48, 4.25, 8.81], [0.15, 4.01, 2.19], [5.42, 11.11, 2.28], [11.19, 4.17, 5.49], [8.24, 10.83, 11.89], [2.82, 10.31, 11.9], [2.6, 9.13, 3.16], [5.39, 10.56, 9.26], [11.76, 9.74, 5.19], [12.03, 1.5, 11.58], [5.89, 7.89, 2.78], [5.29, 8.21, 6.12], [1.7, 9.96, 8.03], [2.11, 0.69, 2.16], [5.49, 1.15, 11.72], [7.43, 6.35, 9.16], [8.63, 10.36, 7.83], [0.64, 6.87, 11.91], [11.72, 10.12, 1.91], [8.53, 1.85, 9.78], [9.9, 4.58, 11.53], [11.53, 0.73, 8.08], [3.46, 6.71, 9.09], [2.45, 3.07, 5.67], [3.48, 5.34, 2.74], [11.68, 10.42, 10.75], [6.38, 4.57, 11.97]], "N": [[0.82, 8.22, 4.13], [0.21, 2.54, 6.8], [5.3, 6.07, 10.34], [10.21, 2.34, 4.24], [8.12, 6.19, 11.79], [7.45, 9.31, 1.59], [4.27, 9.33, 1.2], [7.13, 7.35, 4.68]], "O": [[4.49, 2.65, 10.16], [1.94, 5.54, 10.41], [7.96, 2.75, 12.05], [2.75, 4.69, 7.52], [6.27, 10.21, 7.08], [10.77, 2.85, 0.88], [10.06, 0.01, 11.02], [1.45, 2.54, 10.19], [11.9, 5.78, 7.13], [9.34, 10.05, 5.7], [5.83, 6.04, 7.3], [7.09, 9.29, 10.38], [4.65, 3.11, 1.0], [3.92, 0.53, 3.84], [4.03, 11.97, 10.5], [0.29, 11.53, 6.54], [0.68, 11.75, 0.42], [4.44, 3.86, 4.24], [10.06, 8.81, 3.26], [6.9, 0.2, 4.41], [3.98, 8.92, 10.28], [7.41, 3.08, 3.47], [1.2, 8.91, 0.86], [4.0, 0.05, 0.95], [7.0, 0.0, 10.23], [0.92, 11.87, 9.51], [0.77, 8.59, 9.95], [3.8, 7.17, 4.13], [1.37, 2.53, 0.84], [7.43, 4.02, 9.47], [10.67, 10.05, 8.77], [10.13, 11.86, 2.77], [1.19, 4.85, 4.38], [1.14, 2.15, 3.7], [8.88, 7.85, 7.76], [3.58, 11.29, 7.7], [4.02, 1.84, 7.03], [6.8, 3.08, 6.55], [4.86, 9.87, 4.33], [0.97, 11.19, 3.41], [10.75, 2.72, 9.83], [1.82, 5.31, 1.1], [3.17, 8.15, 7.18], [11.33, 5.86, 10.17], [11.08, 5.85, 0.93], [7.11, 0.2, 1.2], [9.17, 0.63, 7.63], [10.25, 9.32, 0.07], [0.25, 8.49, 6.92], [5.33, 6.08, 1.47], [9.06, 5.2, 5.51]]}}, "density": {"method": "The volume that VASP's r²SCAN+rVV10 gave after the learned potential's quench.", "known_error": "It was 4% from the measured density (root mean square) in 45 oxide glasses and dense films.", "g_per_cm3": 6.12}, "thermal_conductivity": {"method": "Calculated by the harmonic theory of Allen and Feldman, in r²SCAN+rVV10 without spin, by our plane-wave PAW DFT code. That relaxed the cell's atoms again at its volume, to 0.003 eV/Å, and found its force constants by perturbation theory, at 500 eV and Γ. They were interpolated to 4×4×4 wavevectors, with the long-ranged forces of the Born charges. A mode's diffusivity sums its couplings to the others by the heat flux, and we gave that sum's delta function a Gaussian's standard deviation of 0.73 meV, which is four spacings of the lower half of the modes. The modes have Bose–Einstein statistics, and the structure is frozen at every temperature. Anharmonicity, the long free paths of sound waves, any electrons' heat and a film's interfaces are left out.", "known_error": "It usually reads low, and it failed its check on films. For about 55 bulk oxide glasses at room temperature, it gave a median 0.8 of the measured value, and 0.65 to 1.1 for eight in ten. About a quarter of those were measured as diffusivities, which we multiplied by our own heat capacities. For 19 oxide and nitride films the median was 0.8 too, but that range was 0.5 to 1.6, and it predicted the changes between one laboratory's films no better than assuming none. In–Zn and In–Ga–Zn oxides read 0.45 to 0.75, and no oxide of Hf or Zr could be checked. Other temperatures are nearly unchecked, and the cold values can be much lower still, as Si₃N₄'s was at 100 K.", "at_300_k_w_per_m_k": 0.706, "along_x_y_and_z_at_300_k_w_per_m_k": [0.717, 0.716, 0.684], "by_temperature_w_per_m_k": {"100 K": 0.444, "150 K": 0.563, "200 K": 0.634, "250 K": 0.678, "300 K": 0.706, "400 K": 0.737, "500 K": 0.754, "600 K": 0.763}}, "dielectric_response": {"method": "Perturbation theory in r²SCAN+rVV10 by our DFT code, on a shifted 2×2×2 mesh, with the ions' part from the harmonic modes at Γ. One soft mode can dominate that part in a cell.", "known_error": "These weren't themselves checked against measurements. In 356 oxide cells both constants were a median 2% above those of a method in VASP, whose static constant erred by about 25% against measured oxides. That one was 1.6 to 1.8 times too high for five of nine films with much La or Zr, and only 0.4 to 0.6 of the four highest measured constants, those of Nb₂O₅, SrTa₂O₆, LaLuO₃ and a bismuth borate.", "electronic_dielectric_constant": 4.74, "static_dielectric_constant": 32.7, "mean_born_charges_e": {"La": 3.98, "N": -3.46, "O": -2.73}}, "notes_on_the_results": {"remarks": ["1 of the 6 melts showed Bragg peaks at first, and ended amorphous only when cooled again, faster."]}, "run_times": ["r²SCAN+rVV10 relaxation, perturbation theory with a field and Allen–Feldman sums in our DFT code (101 atoms): 956 s on 16 vCPUs (AMD EPYC)."]}